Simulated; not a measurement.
{"series": "recombinative desorption, as the reaction changes (crystal: Si; face: (001)-2×1; cover of the other sites: Cl; site: the two atoms of one dimer)", "what_changes": "the reaction", "about": "These values are gathered from the members' own records, and the series may have further members that aren't given here. A pair of members is compared in the methods that have both. The methods disagree on it if two put it in opposite orders, each by more than any stated margin, and it's otherwise too close to tell if one is within that margin. Signs are counted likewise. A percentage is null where the mean size is within the margin. Agreement between methods doesn't show that they're right.", "quantities": [{"quantity": "the barrier from the lowest earlier minimum on the surface to the saddle, in eV", "methods_and_checks": ["Plane-wave PAW DFT on slabs in the DFT code, with no zero-point terms. A learned potential proposed the structures, r²SCAN+rVV10 converged them, and any other method is a single point on those. This sort of step missed our check against measurements. Against 6 measured barriers to the desorption of H₂ from Si, Ge and diamond, and of HCl and HBr from Ge, with zero-point terms added and the lowest of our mechanisms for each, r²SCAN+rVV10 was off by 0.33 eV on average (15% of their mean size), and too high in 4. On the same structures the error was 0.34 eV (15%) in HSE06-D3(BJ), 0.43 eV (19%) in rev-vdW-DF2, 0.49 eV (21%) in RPBE. Of 8 differences over 0.3 eV between those cases, r²SCAN+rVV10 had the right sign in 8, and was off by 0.63 eV (39%) on average. Most of the references rest on desorption peaks with an assumed prefactor, and are uncertain by about 15%. The largest misses, on diamond, are each for one mechanism. RPBE has no dispersion term, so can put a state that dispersion binds, as it does a large adsorbed molecule, far too high. The methods' agreement is therefore also counted without it. A value “on a cluster” is a hybrid's on the slab, corrected to the named method on a cluster that is cut from it, and so isn't independent of that hybrid's."], "members": [{"member": "Cl* + H* → HCl(g), at the two atoms of one dimer (Si–Cl and Si–H)", "note": "Its own record lists a doubt. Its saddle is very loose, or another motion's.", "r²SCAN+rVV10": 2.61, "CCSD(T) on a cluster": 2.59, "HSE06-D3(BJ)": 2.52, "rev-vdW-DF2": 2.36, "RPBE": 2.36, "ωB97M-V on a cluster": 2.58}, {"member": "H* + H* → H₂(g), at the two atoms of one dimer (Si–H and Si–H)", "r²SCAN+rVV10": 2.67, "CCSD(T) on a cluster": 2.86, "HSE06-D3(BJ)": 2.63, "rev-vdW-DF2": 2.5, "RPBE": 2.52, "ωB97M-V on a cluster": 2.85}], "agreement": {"margin": 0.03, "all methods but CCSD(T) on a cluster and RPBE and ωB97M-V on a cluster": {"on_each_member's_sign": {"agree": 2, "disagree": 0}, "on_each_pair's_order": {"agree": 1, "disagree": 0}}, "all methods": {"on_each_member's_sign": {"agree": 2, "disagree": 0}, "on_each_pair's_order": {"agree": 1, "disagree": 0}}, "HSE06-D3(BJ) against r²SCAN+rVV10": {"on_each_member's_sign": {"agree": 2, "disagree": 0}, "on_each_pair's_order": {"agree": 1, "disagree": 0}, "mean_difference": -0.065, "mean_absolute_difference_as_percent_of_the_mean_size": 2.5, "mean_absolute_difference_in_changes_between_members_as_percent_of_their_mean_size": 83.3}, "rev-vdW-DF2 against r²SCAN+rVV10": {"on_each_member's_sign": {"agree": 2, "disagree": 0}, "on_each_pair's_order": {"agree": 1, "disagree": 0}, "mean_difference": -0.21, "mean_absolute_difference_as_percent_of_the_mean_size": 8.0, "mean_absolute_difference_in_changes_between_members_as_percent_of_their_mean_size": 133.3}, "CCSD(T) on a cluster against r²SCAN+rVV10": {"on_each_member's_sign": {"agree": 2, "disagree": 0}, "on_each_pair's_order": {"agree": 1, "disagree": 0}, "mean_difference": 0.085, "mean_absolute_difference_as_percent_of_the_mean_size": 4.0, "mean_absolute_difference_in_changes_between_members_as_percent_of_their_mean_size": 350.0}, "RPBE against r²SCAN+rVV10": {"on_each_member's_sign": {"agree": 2, "disagree": 0}, "on_each_pair's_order": {"agree": 1, "disagree": 0}, "mean_difference": -0.2, "mean_absolute_difference_as_percent_of_the_mean_size": 7.6, "mean_absolute_difference_in_changes_between_members_as_percent_of_their_mean_size": 166.7}, "ωB97M-V on a cluster against r²SCAN+rVV10": {"on_each_member's_sign": {"agree": 2, "disagree": 0}, "on_each_pair's_order": {"agree": 1, "disagree": 0}, "mean_difference": 0.075, "mean_absolute_difference_as_percent_of_the_mean_size": 4.0, "mean_absolute_difference_in_changes_between_members_as_percent_of_their_mean_size": 350.0}}}, {"quantity": "the largest rise on the whole way from the reactants to the products, any desorption included, in eV", "methods_and_checks": ["Plane-wave PAW DFT on slabs in the DFT code, with no zero-point terms. A learned potential proposed the structures, r²SCAN+rVV10 converged them, and any other method is a single point on those. This sort of step missed our check against measurements. Against 6 measured barriers to the desorption of H₂ from Si, Ge and diamond, and of HCl and HBr from Ge, with zero-point terms added and the lowest of our mechanisms for each, r²SCAN+rVV10 was off by 0.33 eV on average (15% of their mean size), and too high in 4. On the same structures the error was 0.34 eV (15%) in HSE06-D3(BJ), 0.43 eV (19%) in rev-vdW-DF2, 0.49 eV (21%) in RPBE. Of 8 differences over 0.3 eV between those cases, r²SCAN+rVV10 had the right sign in 8, and was off by 0.63 eV (39%) on average. Most of the references rest on desorption peaks with an assumed prefactor, and are uncertain by about 15%. The largest misses, on diamond, are each for one mechanism. RPBE has no dispersion term, so can put a state that dispersion binds, as it does a large adsorbed molecule, far too high. The methods' agreement is therefore also counted without it. A value “on a cluster” is a hybrid's on the slab, corrected to the named method on a cluster that is cut from it, and so isn't independent of that hybrid's."], "members": [{"member": "Cl* + H* → HCl(g), at the two atoms of one dimer (Si–Cl and Si–H)", "note": "Its own record lists a doubt.", "r²SCAN+rVV10": 3.04, "CCSD(T) on a cluster": 2.96, "HSE06-D3(BJ)": 2.99, "rev-vdW-DF2": 2.78, "RPBE": 2.37, "ωB97M-V on a cluster": 3.08}, {"member": "H* + H* → H₂(g), at the two atoms of one dimer (Si–H and Si–H)", "r²SCAN+rVV10": 2.67, "CCSD(T) on a cluster": 2.86, "HSE06-D3(BJ)": 2.63, "rev-vdW-DF2": 2.5, "RPBE": 2.52, "ωB97M-V on a cluster": 2.85}], "agreement": {"margin": 0.03, "all methods but CCSD(T) on a cluster and RPBE and ωB97M-V on a cluster": {"on_each_member's_sign": {"agree": 2, "disagree": 0}, "on_each_pair's_order": {"agree": 1, "disagree": 0}}, "all methods": {"on_each_member's_sign": {"agree": 2, "disagree": 0}, "on_each_pair's_order": {"agree": 0, "disagree": 1}}, "HSE06-D3(BJ) against r²SCAN+rVV10": {"on_each_member's_sign": {"agree": 2, "disagree": 0}, "on_each_pair's_order": {"agree": 1, "disagree": 0}, "mean_difference": -0.045, "mean_absolute_difference_as_percent_of_the_mean_size": 1.6, "mean_absolute_difference_in_changes_between_members_as_percent_of_their_mean_size": 2.7}, "rev-vdW-DF2 against r²SCAN+rVV10": {"on_each_member's_sign": {"agree": 2, "disagree": 0}, "on_each_pair's_order": {"agree": 1, "disagree": 0}, "mean_difference": -0.215, "mean_absolute_difference_as_percent_of_the_mean_size": 7.5, "mean_absolute_difference_in_changes_between_members_as_percent_of_their_mean_size": 24.3}, "CCSD(T) on a cluster against r²SCAN+rVV10": {"on_each_member's_sign": {"agree": 2, "disagree": 0}, "on_each_pair's_order": {"agree": 1, "disagree": 0}, "mean_difference": 0.055, "mean_absolute_difference_as_percent_of_the_mean_size": 4.7, "mean_absolute_difference_in_changes_between_members_as_percent_of_their_mean_size": 73.0}, "RPBE against r²SCAN+rVV10": {"on_each_member's_sign": {"agree": 2, "disagree": 0}, "on_each_pair's_order": {"agree": 0, "disagree": 1}, "mean_difference": -0.41, "mean_absolute_difference_as_percent_of_the_mean_size": 14.4, "mean_absolute_difference_in_changes_between_members_as_percent_of_their_mean_size": 140.5}, "ωB97M-V on a cluster against r²SCAN+rVV10": {"on_each_member's_sign": {"agree": 2, "disagree": 0}, "on_each_pair's_order": {"agree": 1, "disagree": 0}, "mean_difference": 0.11, "mean_absolute_difference_as_percent_of_the_mean_size": 3.9, "mean_absolute_difference_in_changes_between_members_as_percent_of_their_mean_size": 37.8}}}, {"quantity": "the reaction energy, in eV", "methods_and_checks": ["Plane-wave PAW DFT on slabs in the DFT code, with no zero-point terms. A learned potential proposed the structures, r²SCAN+rVV10 converged them, and any other method is a single point on those. This sort of step missed our check against measurements. Against 6 measured barriers to the desorption of H₂ from Si, Ge and diamond, and of HCl and HBr from Ge, with zero-point terms added and the lowest of our mechanisms for each, r²SCAN+rVV10 was off by 0.33 eV on average (15% of their mean size), and too high in 4. On the same structures the error was 0.34 eV (15%) in HSE06-D3(BJ), 0.43 eV (19%) in rev-vdW-DF2, 0.49 eV (21%) in RPBE. Of 8 differences over 0.3 eV between those cases, r²SCAN+rVV10 had the right sign in 8, and was off by 0.63 eV (39%) on average. Most of the references rest on desorption peaks with an assumed prefactor, and are uncertain by about 15%. The largest misses, on diamond, are each for one mechanism. RPBE has no dispersion term, so can put a state that dispersion binds, as it does a large adsorbed molecule, far too high. The methods' agreement is therefore also counted without it. A value “on a cluster” is a hybrid's on the slab, corrected to the named method on a cluster that is cut from it, and so isn't independent of that hybrid's."], "members": [{"member": "Cl* + H* → HCl(g), at the two atoms of one dimer (Si–Cl and Si–H)", "note": "Its own record lists a doubt.", "r²SCAN+rVV10": 3.04, "CCSD(T) on a cluster": 2.96, "HSE06-D3(BJ)": 2.99, "rev-vdW-DF2": 2.78, "RPBE": 2.37, "ωB97M-V on a cluster": 3.08}, {"member": "H* + H* → H₂(g), at the two atoms of one dimer (Si–H and Si–H)", "r²SCAN+rVV10": 2.28, "CCSD(T) on a cluster": 2.25, "HSE06-D3(BJ)": 2.25, "rev-vdW-DF2": 2.02, "RPBE": 1.88, "ωB97M-V on a cluster": 2.35}], "agreement": {"margin": 0.03, "all methods but CCSD(T) on a cluster and RPBE and ωB97M-V on a cluster": {"on_each_member's_sign": {"agree": 2, "disagree": 0}, "on_each_pair's_order": {"agree": 1, "disagree": 0}}, "all methods": {"on_each_member's_sign": {"agree": 2, "disagree": 0}, "on_each_pair's_order": {"agree": 1, "disagree": 0}}, "HSE06-D3(BJ) against r²SCAN+rVV10": {"on_each_member's_sign": {"agree": 2, "disagree": 0}, "on_each_pair's_order": {"agree": 1, "disagree": 0}, "mean_difference": -0.04, "mean_absolute_difference_as_percent_of_the_mean_size": 1.5, "mean_absolute_difference_in_changes_between_members_as_percent_of_their_mean_size": 2.6}, "rev-vdW-DF2 against r²SCAN+rVV10": {"on_each_member's_sign": {"agree": 2, "disagree": 0}, "on_each_pair's_order": {"agree": 1, "disagree": 0}, "mean_difference": -0.26, "mean_absolute_difference_as_percent_of_the_mean_size": 9.8, "mean_absolute_difference_in_changes_between_members_as_percent_of_their_mean_size": 0.0}, "CCSD(T) on a cluster against r²SCAN+rVV10": {"on_each_member's_sign": {"agree": 2, "disagree": 0}, "on_each_pair's_order": {"agree": 1, "disagree": 0}, "mean_difference": -0.055, "mean_absolute_difference_as_percent_of_the_mean_size": 2.1, "mean_absolute_difference_in_changes_between_members_as_percent_of_their_mean_size": 6.6}, "RPBE against r²SCAN+rVV10": {"on_each_member's_sign": {"agree": 2, "disagree": 0}, "on_each_pair's_order": {"agree": 1, "disagree": 0}, "mean_difference": -0.535, "mean_absolute_difference_as_percent_of_the_mean_size": 20.1, "mean_absolute_difference_in_changes_between_members_as_percent_of_their_mean_size": 35.5}, "ωB97M-V on a cluster against r²SCAN+rVV10": {"on_each_member's_sign": {"agree": 2, "disagree": 0}, "on_each_pair's_order": {"agree": 1, "disagree": 0}, "mean_difference": 0.055, "mean_absolute_difference_as_percent_of_the_mean_size": 2.1, "mean_absolute_difference_in_changes_between_members_as_percent_of_their_mean_size": 3.9}}}]}